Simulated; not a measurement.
{"formula": "Sc3Ga5O12", "space_group": "Ia-3d", "property": "point defect", "of": {"defect": "F on O's site"}, "method": {"name": "HSE06 supercell at one k-point, with the atoms held where r²SCAN left them after a search in PBEsol, and corrected for its size", "program": "VASP 6.6.1, with our DFT code for the band gap and the permittivities, and pydefect 0.10.1 for the correction"}, "notes": ["Charges from +1 to −1 were calculated, in a supercell of 80 atoms whose images lie 10.3 Å apart. There, at one mean-value k-point, away from Γ, VASP relaxed twelve defect structures with PBEsol, and then, with r²SCAN, the best at each charge that the defect held. A relaxation stops, often at its first step in the second functional, once it is predicted to gain under 4 meV more in the first or 8 meV in the second, and that gain is counted. One that runs out of steps may have up to 50 meV left. The size correction (after Kumagai and Oba) uses a static permittivity of 21.", "Only the nearest neighbours are listed, so longer bonds may be left out.", "The remaining notes are on the crystal's structure and ground state.", "The gap in r²SCAN is typically 20 to 30% too narrow, by our tests."], "caution": "Some of these results are doubtful; see the notes after them.", "structure": {"cell": {"a": 11.95}, "sites": [["Sc", "24c", 0.125, 0, 0.25], ["Ga", "16a", 0, 0, 0], ["Ga", "24d", 0.375, 0, 0.25], ["O", "96h", 0.0242, 0.0596, 0.6519]], "relaxed_in": "r²SCAN", "starting_structure": "a calculated one from the Alexandria database"}, "values": {"host_band_gap_eV": 5.45, "stable_charges": null, "transition_levels": [{"charges": "+1/-1", "above_valence_band_eV": null, "below_conduction_band_eV": null}]}, "ground_state": {"method": "r²SCAN", "program": "our DFT code", "energy_above_hull_meV_per_atom": 51, "magnetic_order": "none"}, "notes_on_the_results": {"notes": ["VASP then ran HSE06 on four of the defect's structures and on the perfect cell, with the atoms held. Those are the states that were stable in r²SCAN or might become so, and the hybrid hasn't tested any other charge. The valence-band top is the perfect cell's highest level, moved by r²SCAN's step from its k-point to the true top, and the gap of 5.4 eV is HSE06's by our DFT code.", "The study in r²SCAN has these doubts. At a charge of −1, but for the move of the conduction-band bottom to HSE06's, electrons are bound hardly more deeply than in the perfect crystal, if at all, and may lie on the host. So that charge isn't counted. Whether a charge more negative than +1 is stable isn't known, since that turns on an energy that this method can't give. The hybrid ran only on its structures, so a level beside a charge of −1 isn't settled here either.", "As the Fermi level rises through the gap, the defect's charge seems to go from +1 to −1. (+1/−1) isn't settled: at a charge of 0, the study in r²SCAN, with self-interaction taken out, traps its electron, and the hybrid binds it less than that study does, and by under 0.6 eV if at all, on a structure from that study. Whatever that state's energy, the charges +1 and −1 cross 4.93 eV above the valence-band top and 0.52 eV below the conduction-band bottom, so the donor level is at least that deep. The charge of −1 may not be stable at all, since the state at a charge of 0 may lie lower.", "Counting from the valence-band top, the study from r²SCAN's energies, in the same gap, has (+1/−1) at 4.79 eV. Not all of that study's levels are settled.", "At a charge of +1, it has 2 Ga at 1.89 to 2.09 Å and 2 Sc at 2.47 to 2.59 Å, where O had 2 Ga at 1.83 to 1.97 Å and 2 Sc at 2.25 to 2.32 Å. At a charge of −1, it has 2 Sc at 2.03 to 2.26 Å, 2 Ga at 2.25 to 2.34 Å and 1 O at 2.27 Å, where O had 2 Ga at 1.83 to 1.97 Å and 2 Sc at 2.25 to 2.32 Å (of which 1 Ga is now 2.84 Å away), and lies 1.3 Å off the site, and one O atom has moved 1.0 Å away from the defect's site.", "These further numbers aren't settled. A state at a charge of 0 isn't counted, since a carrier is bound less than in r²SCAN with its self-interaction taken out. If it is counted, then by HSE06's own states, at +1, 0 and −1, (+1/0) lies 0.11 eV inside the conduction band.", "HSE06 often makes so wide a gap too narrow, by a few tenths of an eV or, in the widest, by over 2 eV, so levels may lie further from one edge or both than is given, and one just inside the true gap may be missed."], "on_the_method": {"known_error": "Twenty donors' levels were 0.13 eV from measured ones on average, but the eight deeper than 0.1 eV were 0.3 off and the worst 1.2."}}, "run_times": {"this_property": ["Our DFT code, r²SCAN single point (80 atoms, 3×3×3 k-mesh): 19 s on 4 vCPUs (Intel Xeon 6975P-C).", "Our DFT code, HSE06 single point (80 atoms, 2×2×2 k-mesh): 4.2 min on 16 vCPUs (Intel Xeon).", "Our DFT code, r²SCAN single point with band energies (80 atoms, 3×3×3 k-mesh, bands at 4 k-points): 25 s on 4 vCPUs (Intel Xeon 6975P-C).", "Our DFT code, r²SCAN DFPT Γ-point phonons, permittivity and Born charges with their ground state (80 atoms, 3×3×3 k-mesh, further k-points of its own for the field's response): 11 s on one H100 GPU.", "pydefect, finite-size charge corrections, 21 runs: 2 to 3 s each on 4 vCPUs, summing to 48 s.", "Its runs, timed or not, include those on the perfect crystal, and the semilocal search for the defect's structures."]}}